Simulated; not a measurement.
{"formula": "AgInSeS", "space_group": "Cc", "property": "quasiparticle band gap", "method": {"name": "G₀W₀ from r²SCAN with the DFT code's correction for the incomplete basis, without phonons or spin–orbit coupling, but for the values that name the coupling", "program": "The DFT code, with the basis correction from", "known_error": "In our tests on 29 compounds of Ag, G₀W₀ from r²SCAN with the basis correction and the self-energy's diagonal alone missed 16 measured band gaps by 0.2 eV on average (by 7% in the median) and by 0.4 at worst, and was too wide in 4 and too narrow in 12. It lay from 0.27 eV below to 0.70 eV above the 13 measured optical gaps, which excitons can lower, and differed from them by 9% in the median. Spin–orbit coupling was included in those tests."}, "notes": ["For the gap with spin–orbit coupling, each band edge is moved as the coupling moves it in r²SCAN."], "values": {"band_gap_eV": 1.42, "gap_type": "direct", "valence_top_at": "Γ", "conduction_bottom_at": "Γ", "least_direct_gap_eV": 1.42, "numerical_error_eV": 0.25, "quasiparticle_weight_at_valence_top": 0.75, "quasiparticle_weight_at_conduction_bottom": 0.78, "gap_between_the_same_states_in_r²SCAN_eV": 0.65, "gap_between_the_same_states_with_bare_exchange_eV": 6.8, "band_gap_with_spin_orbit_eV": 1.41, "least_direct_gap_with_spin_orbit_eV": 1.41}, "structure": {"cell": {"a": 8.453, "b": 8.481, "c": 7.111, "beta": 126.01}, "sites": [["Ag", "4a", 0, 0.1519, 0], ["In", "4a", 0.0113, 0.3753, 0.504], ["Se", "4a", 0.1328, 0.1187, 0.746], ["S", "4a", 0.1329, 0.3884, 0.2602]], "relaxed_in": "r²SCAN+rVV10", "starting_structure": "a calculated one from the Open Quantum Materials Database"}, "ground_state": {"method": "r²SCAN+rVV10", "program": "dft", "energy_above_hull_meV_per_atom": 5, "band_gap_eV": 0.61, "magnetic_order": "none"}, "notes_on_the_results": {"notes": ["G₀W₀ starts from r²SCAN without rVV10, whose gap on this structure is 0.65 eV.", "On 128 k-points, with the screening and the empty bands cut off at 100 eV, G₀W₀'s gap is an unconverged 1.07 eV between the final edge states. Extrapolating the mesh, from 64 and 128 points, changes that by +0.04 eV. The DFT code's own correction for the incomplete basis, taken from two further runs on 64 k-points, one without it and one with it and with the program's own choice of bands and screening cutoff, changes it by +0.31 eV. The numerical error is about ±0.25 eV, mostly from the basis. The basis's share of that error isn't measured for this crystal, but is taken as 40% of the correction, and at least 0.25 eV.", "The compact d levels of Ag converge very slowly with the basis in GW, so where they form a band edge, the gap rests on the DFT code's correction for that basis, and may be off by a few tenths of an eV.", "Spin–orbit coupling changes r²SCAN's gap by under 0.02 eV.", "As is usual, this G₀W₀ takes only the self-energy's diagonal, and linearises the quasiparticle equation. The weights Z are from the runs without the basis correction.", "The DFT code gives the quasiparticle levels and their correction for the basis, and our own scripts extrapolate them in k-points and interpolate them onto a denser mesh of k-points."]}, "run_times": {"this_property": ["G₀W₀@r²SCAN quasiparticle energies with their ground state (8 atoms, 3×3×3 k-mesh, 522 bands, 100 eV screening cutoff): 36 s on 4 vCPUs (Intel Xeon).", "G₀W₀@r²SCAN quasiparticle energies with their ground state (8 atoms, 4×4×4 k-mesh, 522 bands, 100 eV screening cutoff): 24 s on 16 vCPUs (AMD EPYC).", "G₀W₀@r²SCAN quasiparticle energies with their ground state (8 atoms, 128 k-points, 522 bands, 100 eV screening cutoff): 50 s on 60 vCPUs (AMD EPYC).", "r²SCAN+rVV10 single point with band energies, 3 runs (8 atoms, 120 k-points): from 11 s (bands at 1 k-point) to 18 s (bands at 27 k-points) on 4 vCPUs (Intel Xeon), summing to 45 s.", "G₀W₀@r²SCAN quasiparticle energies without the basis correction, with their ground state (8 atoms, 4×4×4 k-mesh, 522 bands, 100 eV screening cutoff): 5.8 min on 4 vCPUs (Intel Xeon).", "G₀W₀@r²SCAN quasiparticle energies with the basis correction, with their ground state (8 atoms, 4×4×4 k-mesh, 322 bands, 100 eV screening cutoff): 7.5 min on 4 vCPUs (Intel Xeon).", "r²SCAN single point, 2 runs (8 atoms): 11 s (48 k-points) and 23 s (200 k-points) on 4 vCPUs (AMD EPYC).", "r²SCAN single point with band energies (8 atoms, 120 k-points, bands at 172 k-points): 20 s on 16 vCPUs (AMD EPYC).", "r²SCAN single point with band energies (8 atoms, 120 k-points, bands at 5 k-points): 19 s on 4 vCPUs (AMD EPYC).", "r²SCAN+SOC single point with band energies (8 atoms, 75 k-points, with a search for the band edges over many further k-points): 9 s on 16 vCPUs (AMD EPYC).", "r²SCAN single point with band energies (8 atoms, 120 k-points, bands at 1 k-point): 15 s on 4 vCPUs (Intel Xeon).", "Together these used 2.1 vCPU-hours."]}}